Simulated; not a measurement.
{"material": "amorphous SiO₂/largely crystalline HfO₂ with an oxide layer of 75% Sn and 25% Ca", "family": "dipole layers between amorphous silica and largely crystalline hafnia", "design": {"dopant": "Ca", "codopant": "Sn", "share": 75}, "added_cations_1e14_per_cm2": {"Ca": 1.81, "Sn": 5.44}, "method": "Learned potentials made this structure. NEP89 quenched the two films, and PET-MAD relaxed them, and then, with every mass set to 25 u, melted the middle of the stack at 5000 K, held it at 3200 K for 4.5 ps, cooled it to 1400 K in 9 ps and then to 100 K, and relaxed it. r²SCAN at 500 eV (PAW, Γ point, dipole correction) then relaxed it for up to 12 steps, towards 0.12 eV/Å. Atoms tagged 0 stayed where the potentials put them, and those tagged 2 moved as one body. The undoped stacks' and crystalline oxides' values were calculated beforehand in the DFT code, with the same PAW files. A threshold shift is the vacuum step of a blank, which is the same stack with a layer of HfO₂, less this stack's.", "check_against_measurements": "This method missed its check: for six elements, differences between mean shifts were 0.32 V off, where 0.25 was allowed and predicting no change gives 0.44. That supports a large change's direction, and not its size. The other quantities are unchecked. No measured shift was compared for Ca. No measured shift was compared for Sn.", "limits": "There is no silicon channel, gate metal or fixed charge, and the layer was put at the interface by hand. The potentials have no explicit long-range electrostatics. PET-MAD's energies favour large dipoles more than r²SCAN's do, so it probably exaggerates differences between layers. The slab's free faces can set its gap. The melt's height is fixed by an assumed volume for each oxide, which the added thickness mostly repeats.", "note": "This is one small glass. Its step scatters from glass to glass by 0.6 to 1.2 V, depending on the layer, so only the mean of many is a prediction. A state's shares are as the DFT code divides it among the atoms, and another division would give other shares.", "zero_of_the_shifts": "The blank only adds HfO₂ to HfO₂, which should shift nothing, yet its vacuum step lies 0.26 ± 0.05 V from that of the stack with no layer, for an unknown cause. So the zero of these shifts is unsure by about that much, and those from the blank were mostly more negative than the measured ones. This layer's mean shift is negative from the blank and positive from the stack with no layer, so the calculation doesn't show which way it moves a threshold.", "threshold_shift_of_all_cells_V": {"mean": -0.205, "standard_error": 0.081, "cells": 120, "mean_from_the_stack_with_no_layer": 0.043}, "r2SCAN": {"vacuum_step_hafnia_less_silica_eV": -0.053, "slab_gap_eV": 1.727, "highest_filled_state_shares": {"O": 0.95, "Si": 0.0, "Hf": 0.05, "Ca": 0.0, "Sn": 0.0}, "lowest_empty_state_shares": {"O": 0.57, "Si": 0.02, "Hf": 0.04, "Ca": 0.01, "Sn": 0.36}, "threshold_shift_V": -1.592, "largest_force_left_eV_per_angstrom": 0.931, "dopants": {"Ca": {"effective_coordination_number": 4.75, "oxygen_bond_angstrom": 2.383, "share_of_its_oxygens_on_Si": 0.4, "share_of_its_oxygens_on_Hf": 0.6}, "Sn": {"effective_coordination_number": 4.61, "oxygen_bond_angstrom": 2.015, "share_of_its_oxygens_on_Si": 0.32, "share_of_its_oxygens_on_Hf": 0.55}}, "Si_O_Si_bridges": 45, "oxygens_on_one_Si": 7, "O_O_bonds": 0}, "structure_from_the_learned_potentials": {"cell_angstrom": [10.5, 10.5, 29.0], "elements": "O O O O O O Si Si Si O O O Si O Si Si Si Si O O O O O Si O O O Si O O Si O O O Si O O O Si O O Si O O O O O Si Si O Si O O O O O Si O O Si O Si O Si Si Si O O Si O O O O Hf Hf O Hf Hf O O Hf O O O Hf O O O O O O O Hf O Hf O O O O O Hf Hf O O O Hf Hf Hf O Hf O Hf O O O Hf O Hf O O O O O Hf O O O O O Hf O O Hf O Hf O O O Hf O O Hf Hf O O Ca O O O Sn O O O O Sn Ca O Sn Sn Sn O O O O Sn O", "tags": "1100110000001101000110000111010110110110110000010000101110000101010101111222211212222121212221212122212221121111211212122121111222121111111122121111111111111111111111", "positions_angstrom": [[7.711, 3.777, 12.278], [3.228, 5.39, 10.486], [2.245, 6.961, 5.858], [9.739, 0.756, 5.072], [0.787, 2.175, 10.923], [7.264, 10.248, 9.933], [4.377, 3.445, 6.64], [8.325, 4.834, 6.42], [2.793, 5.748, 6.786], [3.972, 4.904, 6.007], [1.731, 2.239, 8.71], [9.006, 8.667, 5.399], [3.552, 9.425, 11.065], [2.473, 0.192, 10.578], [6.05, 4.673, 8.648], [7.378, 0.59, 11.324], [5.438, 9.182, 6.476], [8.047, 7.608, 6.196], [8.058, 1.578, 6.842], [3.362, 2.693, 10.65], [3.858, 7.991, 10.226], [2.16, 9.079, 7.609], [0.265, 2.458, 6.648], [9.608, 6.411, 8.431], [4.755, 3.789, 8.2], [5.182, 4.162, 11.733], [6.528, 5.342, 14.109], [10.231, 1.538, 11.923], [3.973, 8.956, 5.8], [6.912, 3.876, 9.756], [6.451, 1.424, 6.72], [7.124, 10.184, 12.632], [2.808, 4.014, 12.824], [10.213, 9.863, 7.279], [9.598, 6.437, 11.569], [0.11, 5.382, 12.205], [1.187, 9.284, 5.201], [5.534, 6.058, 9.333], [3.583, 4.1, 11.406], [9.506, 5.06, 7.532], [9.382, 6.106, 9.986], [7.891, 5.002, 13.32], [5.422, 9.258, 8.119], [1.712, 4.614, 7.258], [3.032, 2.526, 6.526], [6.487, 8.022, 6.07], [5.645, 2.652, 6.008], [3.972, 6.531, 9.582], [9.346, 2.083, 5.982], [3.34, 6.514, 8.099], [2.411, 8.58, 6.073], [6.914, 4.845, 7.267], [9.036, 4.727, 14.409], [8.411, 7.38, 7.805], [0.386, 9.433, 9.742], [8.785, 1.376, 11.256], [2.147, 1.741, 10.189], [0.404, 7.352, 8.202], [8.251, 6.157, 5.483], [1.647, 2.975, 7.28], [6.047, 0.08, 5.916], [0.507, 9.173, 11.349], [5.942, 1.275, 8.253], [6.528, 3.394, 11.259], [10.173, 9.781, 5.658], [5.824, 10.41, 9.176], [8.738, 3.546, 5.498], [4.8, 10.304, 10.384], [0.667, 8.96, 8.222], [6.29, 1.81, 11.343], [0.156, 10.48, 12.264], [1.975, 8.575, 11.745], [6.64, 10.444, 17.337], [1.973, 4.593, 22.396], [8.97, 4.587, 22.402], [0.222, 0.452, 22.104], [0.227, 7.177, 23.498], [10.454, 8.97, 19.468], [5.576, 9.722, 20.193], [7.224, 5.702, 22.117], [6.886, 0.076, 14.617], [7.224, 0.453, 22.111], [5.476, 6.033, 23.928], [0.206, 3.174, 21.913], [3.723, 1.924, 23.497], [4.126, 9.227, 12.629], [1.972, 0.784, 23.914], [1.776, 5.808, 14.546], [5.47, 3.221, 23.882], [1.926, 9.515, 20.228], [1.982, 8.477, 23.86], [3.74, 8.426, 21.909], [0.218, 1.925, 23.496], [6.69, 8.69, 15.024], [3.731, 7.179, 23.497], [8.581, 0.487, 15.221], [8.977, 8.474, 23.874], [5.089, 0.84, 15.324], [1.977, 6.037, 23.92], [1.965, 3.224, 23.863], [5.477, 9.839, 22.393], [1.375, 5.888, 18.725], [8.973, 0.779, 23.922], [3.726, 0.453, 22.102], [5.481, 8.475, 23.872], [7.317, 3.476, 19.69], [7.326, 10.465, 19.346], [5.476, 4.588, 22.405], [1.815, 2.261, 19.081], [3.748, 8.772, 19.76], [3.505, 3.254, 15.42], [2.083, 2.924, 17.058], [5.468, 0.778, 23.92], [8.88, 1.995, 19.336], [1.793, 7.16, 17.203], [7.221, 1.925, 23.504], [0.439, 9.647, 17.691], [8.972, 9.838, 22.395], [4.014, 2.315, 17.972], [8.98, 6.031, 23.926], [3.731, 3.174, 21.916], [3.531, 9.229, 17.87], [3.728, 5.701, 22.112], [2.007, 9.278, 16.591], [4.825, 5.571, 16.022], [9.038, 10.058, 20.386], [6.337, 1.769, 19.107], [8.964, 3.222, 23.88], [7.219, 3.172, 21.919], [1.975, 9.843, 22.389], [8.334, 8.885, 18.424], [0.223, 5.7, 22.111], [7.139, 8.221, 16.997], [5.383, 4.218, 20.264], [0.009, 3.049, 19.723], [9.042, 4.411, 20.311], [5.588, 7.578, 17.968], [1.428, 9.213, 14.613], [3.604, 3.509, 19.618], [2.168, 0.915, 16.218], [0.221, 8.424, 21.912], [7.229, 7.179, 23.504], [3.874, 6.902, 17.245], [7.23, 8.423, 21.914], [6.972, 4.375, 18.053], [6.09, 7.65, 13.12], [3.591, 8.06, 15.563], [3.258, 6.907, 19.326], [1.932, 4.55, 20.314], [0.451, 4.344, 13.926], [0.431, 4.176, 18.072], [3.058, 4.678, 17.943], [7.83, 6.513, 16.409], [4.082, 6.567, 13.239], [3.642, 5.01, 14.442], [0.132, 0.888, 14.926], [9.958, 8.006, 11.728], [2.751, 8.032, 13.703], [3.328, 1.398, 14.39], [6.812, 4.87, 16.152], [0.823, 3.171, 15.507], [8.139, 6.343, 12.36], [10.491, 7.048, 19.42], [6.657, 2.908, 15.812], [5.695, 1.745, 17.119], [10.32, 2.432, 13.245]]}, "structure_after_r2SCAN": {"cell_angstrom": [10.5, 10.5, 29.0], "elements": "O O O O O O Si Si Si O O O Si O Si Si Si Si O O O O O Si O O O Si O O Si O O O Si O O O Si O O Si O O O O O Si Si O Si O O O O O Si O O Si O Si O Si Si Si O O Si O O O O Hf Hf O Hf Hf O O Hf O O O Hf O O O O O O O Hf O Hf O O O O O Hf Hf O O O Hf Hf Hf O Hf O Hf O O O Hf O Hf O O O O O Hf O O O O O Hf O O Hf O Hf O O O Hf O O Hf Hf O O Ca O O O Sn O O O O Sn Ca O Sn Sn Sn O O O O Sn O", "tags": "1100110000001101000110000111010110110110110000010000101110000101010101111222211212222121212221212122212221121111211212122121111222121111111122121111111111111111111111", "positions_angstrom": [[7.553, 3.921, 12.376], [3.199, 5.483, 10.501], [2.245, 6.961, 5.858], [9.739, 0.756, 5.072], [0.752, 2.047, 11.007], [7.408, 10.433, 9.9], [4.377, 3.445, 6.64], [8.325, 4.834, 6.42], [2.793, 5.748, 6.786], [3.972, 4.904, 6.007], [1.731, 2.239, 8.71], [9.006, 8.667, 5.399], [3.618, 9.565, 10.935], [2.54, 0.228, 10.429], [6.05, 4.673, 8.648], [7.43, 0.624, 11.391], [5.438, 9.182, 6.476], [8.047, 7.608, 6.196], [8.058, 1.578, 6.842], [3.267, 2.756, 10.709], [3.901, 8.054, 10.234], [2.16, 9.079, 7.609], [0.265, 2.458, 6.648], [9.608, 6.411, 8.431], [4.755, 3.789, 8.2], [5.148, 4.229, 11.626], [6.098, 5.676, 13.956], [10.352, 1.424, 12.187], [3.973, 8.956, 5.8], [6.913, 3.845, 9.754], [6.451, 1.424, 6.72], [6.993, 10.075, 12.54], [2.831, 4.147, 12.834], [10.213, 9.863, 7.279], [9.45, 6.37, 11.57], [-0.277, 5.148, 12.27], [1.187, 9.284, 5.201], [5.533, 6.061, 9.34], [3.554, 4.179, 11.397], [9.506, 5.06, 7.532], [9.333, 6.088, 9.977], [7.506, 5.24, 13.305], [5.422, 9.258, 8.119], [1.712, 4.614, 7.258], [3.032, 2.526, 6.526], [6.487, 8.022, 6.07], [5.645, 2.652, 6.008], [3.982, 6.578, 9.574], [9.346, 2.083, 5.982], [3.34, 6.514, 8.099], [2.411, 8.58, 6.073], [6.914, 4.845, 7.267], [8.518, 5.026, 14.528], [8.411, 7.38, 7.805], [0.4, 9.389, 9.759], [8.79, 1.478, 11.743], [2.112, 1.768, 10.19], [0.404, 7.352, 8.202], [8.251, 6.157, 5.483], [1.647, 2.975, 7.28], [6.047, 0.08, 5.916], [0.518, 9.081, 11.344], [5.942, 1.275, 8.253], [6.492, 3.436, 11.266], [10.173, 9.781, 5.658], [5.936, 10.42, 9.139], [8.738, 3.546, 5.498], [4.92, 10.365, 10.332], [0.667, 8.96, 8.222], [6.32, 1.844, 11.496], [0.096, 10.325, 12.272], [2.047, 8.71, 11.786], [5.502, 10.992, 17.378], [1.121, 5.491, 22.368], [8.118, 5.485, 22.374], [-0.63, 1.35, 22.076], [-0.625, 8.075, 23.469], [9.584, 9.806, 19.409], [4.583, 10.484, 20.187], [6.373, 6.6, 22.089], [5.899, 0.522, 14.096], [6.373, 1.351, 22.083], [4.624, 6.931, 23.9], [-0.646, 4.072, 21.885], [2.871, 2.822, 23.469], [4.208, 9.665, 12.52], [1.12, 1.682, 23.886], [1.248, 5.921, 14.6], [4.618, 4.119, 23.854], [1.019, 10.357, 20.134], [1.13, 9.375, 23.832], [2.889, 9.324, 21.881], [-0.634, 2.823, 23.468], [5.468, 9.284, 14.858], [2.88, 8.077, 23.468], [7.376, 0.776, 15.26], [8.125, 9.372, 23.846], [4.2, 1.504, 14.744], [1.126, 6.935, 23.892], [1.113, 4.122, 23.835], [4.625, 10.737, 22.364], [0.6, 6.755, 18.793], [8.121, 1.677, 23.894], [2.874, 1.351, 22.074], [4.63, 9.373, 23.844], [6.63, 4.226, 19.636], [6.343, 10.94, 19.342], [4.624, 5.486, 22.377], [1.062, 3.057, 19.091], [2.807, 9.564, 19.773], [2.557, 3.689, 15.392], [1.34, 3.725, 17.189], [4.616, 1.676, 23.892], [8.338, 3.019, 19.006], [1.066, 7.874, 17.198], [6.369, 2.823, 23.476], [-0.362, 10.318, 17.514], [8.12, 10.736, 22.367], [3.356, 3.07, 18.028], [8.128, 6.929, 23.898], [2.879, 4.072, 21.888], [2.754, 10.008, 17.838], [2.877, 6.599, 22.084], [1.376, 9.869, 16.555], [4.192, 5.994, 15.981], [8.147, 10.912, 20.276], [5.836, 2.404, 19.045], [8.112, 4.12, 23.852], [6.367, 4.07, 21.891], [1.123, 10.741, 22.361], [7.507, 9.614, 18.255], [-0.629, 6.598, 22.083], [6.305, 8.981, 16.767], [4.637, 4.997, 20.182], [-0.707, 4.009, 19.745], [8.232, 5.281, 20.276], [4.897, 8.121, 17.778], [1.75, 10.342, 14.393], [2.878, 4.274, 19.7], [1.3, 1.533, 16.367], [-0.631, 9.322, 21.883], [6.377, 8.077, 23.476], [3.183, 7.306, 17.294], [6.379, 9.321, 21.886], [6.337, 5.182, 18.002], [5.978, 7.883, 13.04], [2.818, 8.448, 15.641], [2.51, 7.673, 19.312], [1.174, 5.377, 20.292], [-0.078, 4.556, 14.196], [-0.231, 5.089, 18.072], [2.369, 5.46, 17.941], [7.037, 7.309, 16.003], [3.756, 7.035, 13.319], [3.146, 5.406, 14.35], [-1.282, 1.652, 16.293], [10.091, 7.838, 11.769], [2.866, 8.788, 13.705], [2.236, 1.843, 14.62], [6.205, 5.501, 16.089], [-0.238, 3.595, 15.923], [7.939, 6.491, 12.282], [9.669, 7.898, 19.387], [5.914, 3.519, 15.818], [4.989, 2.391, 17.13], [10.824, 2.275, 13.563]]}, "run_times": ["melt and quench of 2 cells with the learned potential PET-MAD, 64 runs (166 atoms): 2,030 to 5,473 s each on 4 vCPUs (AMD EPYC, Intel Xeon).", "r²SCAN relaxation, 126 runs (166 atoms): 122 to 878 s each on 16 vCPUs (AMD EPYC, Intel Xeon).", "HSE06 single point, 4 runs (166 atoms): 543 to 712 s each on 16 vCPUs (AMD EPYC, Intel Xeon)."]}